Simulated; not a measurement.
{"material": "amorphous Al₅₈Hf₄₂ oxide", "family": "amorphous high-κ oxides", "design": {"base": "Al", "second": "Hf", "second_percent": 42, "third": null, "third_percent": 0, "fourth": null, "fourth_percent": 0, "nitrogen": 0}, "nominal_atomic_percent": {"Al": 21.4, "Hf": 15.5, "O": 63.1}, "method": "One cell of this glass, which learned potentials quenched from the melt and DFT then relaxed. One cell's values scatter about the glass's. Springs kept the hot anions from pairing. So fast a quench leaves more disorder than a real glass has, and the composition may really crystallise or unmix. VASP then calculated the cells in r²SCAN+rVV10 at one k-point, without spin. A cell counts as relaxed if no force is over 0.15 eV/Å. A learned potential proposes how the ions follow a strain or a field, and directions in which it slides are pinned. That can leave one cell's modulus a fifth too high. The moduli are Voigt's averages, an upper bound. Neighbours are counted within 1.32 times the cation's usual distance to its three nearest anions, and their means are over the cations. The mean bond length averages each kind of bond's median. The formation energy is from the elements' crystals and molecules, whose runs had their own cutoff and k-meshes, with no correction. The electrons' responses are plain r²SCAN's. The spectrum is of independent electrons on a finer mesh, with the empty bands raised by HSE06's shift. Tauc's line is fitted where α is 30,000 to 200,000 per cm, and no gap is given where it ends well below the cells' lowest transitions. The index is at 633 nm, from ε∞ in a finite field, with that spectrum's dispersion.", "check_against_measurements": {"summary": "Against measurements on dense films and bulk glasses of oxides and oxynitrides, this method's mean error, and its root-mean-square error in a change, were: density 1% low and 5% (45 cases); Young's modulus 18% low and 21% (29 cases); index 1% high and 3% (34 cases); dielectric constant κ 3% low and 37% (76 cases); Tauc gap 13% low and 23% (31 cases, and 1 with no value). Over amorphous materials of all sorts, they were 1% high and 2% for 50 bond lengths, and 1% high and 13% for 53 coordination numbers. No formation energy or thermal conductivity was compared.", "properties": {"density": {"bar": "met", "least_change_taken_as_resolved": "12%"}, "Young's modulus": {"bar": "missed, with an error in a change of 21% (23% among films), against a bar of 11% and 64% for predicting no change", "least_change_taken_as_resolved": "26%"}, "refractive index": {"bar": "missed, with an error in a change of 4.1% among films, against a bar of 3.5% and 19% for predicting no change", "least_change_taken_as_resolved": "7%"}, "dielectric constant κ": {"bar": "missed, with an error in a change of 37% (45% among films), against a bar of 15% and 90% for predicting no change", "least_change_taken_as_resolved": "57%"}, "Tauc gap": {"bar": "missed, with an error in a change of 23%, against a bar of 9% and 39% for predicting no change", "least_change_taken_as_resolved": "26%"}, "mean bond length": {"bar": "missed, with an error in a change of 2.7% among films, against a bar of 2% and 22% for predicting no change", "least_change_taken_as_resolved": "4%"}, "mean coordination number": {"bar": "missed, with an error in a change of 13% (15% among films), against a bar of 10% and 69% for predicting no change", "least_change_taken_as_resolved": "17%"}}}, "atoms_in_the_cell": {"Al": 22, "Hf": 16, "O": 65}, "density_g_per_cm3": 6.519, "youngs_modulus_gpa": 159.163, "mean_coordination": 5.474, "mean_bond_length_angstrom": 1.968, "formation_energy_ev_per_atom": -3.474, "static_dielectric_constant": 13.978, "refractive_index": 1.898, "tauc_gap_ev": 5.738, "bulk_modulus_gpa": 130.634, "shear_modulus_gpa": 61.361, "electronic_dielectric_constant": 3.523, "hse06_gap_between_levels_at_gamma_ev": 5.686, "failures": [], "structure_from_the_learned_potential": {"cubic_cell_side_angstrom": 10.466, "positions_angstrom": {"Al": [[9.596, 5.469, 1.958], [5.491, 8.84, 6.812], [2.814, 10.175, 5.489], [6.887, 0.641, 1.936], [9.48, 7.431, 4.134], [10.132, 8.491, 1.284], [2.213, 7.255, 2.843], [4.573, 5.917, 2.368], [6.333, 1.979, 5.427], [5.011, 2.878, 0.776], [7.608, 1.715, 9.505], [1.203, 3.025, 2.494], [6.663, 4.053, 7.689], [4.974, 9.041, 3.681], [9.545, 1.077, 1.076], [9.369, 6.587, 9.801], [7.177, 8.041, 2.079], [2.844, 2.675, 9.119], [0.111, 9.984, 3.563], [4.151, 1.62, 3.436], [8.781, 2.764, 3.644], [3.79, 3.369, 6.088]], "Hf": [[2.39, 0.703, 0.791], [8.365, 6.852, 6.876], [0.657, 1.995, 5.605], [7.477, 9.073, 9.337], [9.968, 3.281, 8.495], [8.668, 10.405, 6.192], [3.83, 6.727, 5.354], [6.425, 6.013, 0.031], [3.609, 8.672, 9.591], [0.917, 0.221, 8.341], [0.846, 5.115, 5.162], [6.975, 5.182, 4.241], [3.908, 5.782, 8.319], [5.066, 0.991, 8.169], [1.623, 5.479, 0.109], [1.164, 7.674, 7.288]], "O": [[9.382, 1.284, 4.686], [10.344, 3.877, 6.571], [0.663, 1.637, 1.61], [4.61, 6.901, 9.963], [10.396, 6.033, 3.482], [1.382, 0.404, 4.365], [9.649, 10.065, 2.021], [5.88, 2.129, 9.874], [7.309, 5.165, 6.464], [9.894, 1.374, 7.205], [3.324, 0.637, 9.325], [8.404, 4.49, 2.954], [3.336, 2.555, 0.352], [6.308, 6.529, 2.313], [0.622, 4.375, 1.549], [7.374, 8.657, 7.052], [7.394, 0.468, 8.22], [7.601, 6.82, 8.868], [2.891, 6.099, 1.607], [7.901, 6.875, 4.768], [9.479, 9.15, 4.69], [2.225, 6.975, 9.184], [9.967, 6.857, 8.143], [0.202, 6.819, 0.755], [2.332, 6.042, 4.149], [4.956, 5.339, 4.032], [2.175, 5.993, 6.691], [4.7, 2.417, 4.878], [5.391, 9.392, 8.775], [3.764, 2.551, 7.659], [7.965, 3.357, 8.639], [7.327, 3.151, 4.63], [10.238, 6.853, 5.773], [2.775, 2.31, 2.733], [10.188, 9.34, 7.347], [2.181, 3.451, 5.425], [8.389, 5.669, 0.572], [5.407, 1.673, 2.125], [6.113, 2.505, 7.06], [9.306, 1.823, 9.982], [0.985, 8.528, 2.701], [6.928, 0.381, 5.346], [4.419, 7.48, 7.318], [4.47, 10.33, 6.588], [6.659, 8.091, 0.419], [1.971, 0.824, 6.66], [9.207, 8.479, 10.174], [3.955, 7.671, 3.164], [3.379, 9.449, 0.932], [8.258, 1.779, 2.227], [1.184, 2.223, 8.978], [6.419, 9.532, 2.73], [5.682, 4.866, 8.896], [2.437, 8.423, 5.581], [0.149, 3.294, 3.916], [3.94, 10.421, 3.974], [5.245, 4.576, 1.19], [2.734, 4.436, 9.244], [4.467, 4.949, 6.484], [7.473, 0.227, 0.315], [0.901, 10.208, 10.348], [5.378, 8.177, 5.151], [10.407, 4.896, 9.503], [2.218, 9.151, 8.165], [8.848, 7.686, 2.409]]}}, "structure_relaxed_by_dft": {"cubic_cell_side_angstrom": 10.457, "positions_angstrom": {"Al": [[9.595, 5.473, 1.956], [5.487, 8.837, 6.808], [2.808, 10.166, 5.491], [6.883, 0.638, 1.932], [9.48, 7.428, 4.127], [10.137, 8.496, 1.274], [2.209, 7.244, 2.846], [4.571, 5.914, 2.368], [6.324, 1.977, 5.418], [5.01, 2.875, 0.775], [7.601, 1.713, 9.489], [1.201, 3.018, 2.496], [6.647, 4.05, 7.68], [4.977, 9.031, 3.675], [9.532, 1.065, 1.068], [9.357, 6.582, 9.785], [7.181, 8.031, 2.068], [2.838, 2.668, 9.108], [0.107, 9.99, 3.563], [4.148, 1.606, 3.432], [8.772, 2.767, 3.631], [3.785, 3.367, 6.08]], "Hf": [[2.393, 0.72, 0.809], [8.361, 6.842, 6.86], [0.656, 1.996, 5.605], [7.473, 9.066, 9.32], [9.953, 3.278, 8.487], [8.659, 10.397, 6.192], [3.834, 6.719, 5.354], [6.42, 6.012, 0.026], [3.601, 8.665, 9.586], [0.897, 0.221, 8.35], [0.849, 5.114, 5.16], [6.972, 5.175, 4.233], [3.902, 5.779, 8.314], [5.053, 0.991, 8.161], [1.619, 5.47, 0.103], [1.168, 7.669, 7.285]], "O": [[9.381, 1.284, 4.671], [10.338, 3.878, 6.568], [0.649, 1.638, 1.607], [4.604, 6.898, 9.964], [10.405, 6.035, 3.477], [1.387, 0.403, 4.366], [9.629, 10.055, 2.028], [5.872, 2.119, 9.866], [7.303, 5.151, 6.453], [9.873, 1.383, 7.202], [3.31, 0.659, 9.321], [8.408, 4.493, 2.952], [3.333, 2.573, 0.353], [6.304, 6.524, 2.309], [0.626, 4.368, 1.547], [7.365, 8.649, 7.039], [7.393, 0.471, 8.2], [7.599, 6.806, 8.848], [2.888, 6.088, 1.605], [7.904, 6.864, 4.762], [9.479, 9.14, 4.691], [2.229, 6.973, 9.177], [9.962, 6.848, 8.136], [0.209, 6.818, 0.75], [2.344, 6.026, 4.146], [4.956, 5.333, 4.032], [2.18, 5.987, 6.691], [4.69, 2.41, 4.873], [5.386, 9.387, 8.767], [3.755, 2.546, 7.647], [7.948, 3.354, 8.637], [7.322, 3.144, 4.623], [10.235, 6.851, 5.769], [2.765, 2.272, 2.717], [10.161, 9.33, 7.35], [2.177, 3.446, 5.415], [8.383, 5.672, 0.575], [5.402, 1.668, 2.125], [6.103, 2.502, 7.051], [9.305, 1.802, 9.957], [0.986, 8.524, 2.7], [6.914, 0.378, 5.34], [4.412, 7.481, 7.322], [4.451, 10.319, 6.583], [6.66, 8.084, 0.41], [1.957, 0.817, 6.663], [9.2, 8.471, 10.164], [3.954, 7.662, 3.165], [3.387, 9.458, 0.942], [8.248, 1.782, 2.213], [1.177, 2.222, 8.971], [6.417, 9.518, 2.718], [5.671, 4.858, 8.89], [2.428, 8.413, 5.584], [0.146, 3.295, 3.912], [3.942, 10.404, 3.978], [5.248, 4.57, 1.198], [2.717, 4.43, 9.222], [4.466, 4.942, 6.482], [7.468, 0.227, 0.306], [0.896, 10.191, 10.361], [5.376, 8.169, 5.15], [10.383, 4.894, 9.502], [2.209, 9.155, 8.173], [8.851, 7.67, 2.4]]}}, "run_times": ["melt and quench on the learned potential PET-MAD-S 1.6 (with VASP's single points, to correct its pressure), 6 runs (100 to 103 atoms): 4,979 to 7,519 s each on 4 vCPUs (AMD EPYC, Intel Xeon).", "r²SCAN+rVV10 relaxation in VASP, 6 runs (100 to 103 atoms): 258 to 501 s each on 16 vCPUs (AMD EPYC, Intel Xeon).", "r²SCAN response to a field in VASP, 4 runs (103 atoms): 669 to 1,270 s each on 16 vCPUs (AMD EPYC, Intel Xeon).", "r²SCAN+rVV10 force constants in VASP, 4 runs (103 atoms): 448 to 1,754 s each on 16 vCPUs (AMD EPYC, Intel Xeon).", "r²SCAN+rVV10 elastic constants in VASP, 6 runs (100 to 103 atoms): 654 to 1,549 s each on 16 vCPUs (AMD EPYC, Intel Xeon).", "HSE06 levels in VASP, 4 runs (103 atoms): 117 to 196 s each on 16 vCPUs (AMD EPYC, Intel Xeon).", "r²SCAN optical spectrum in VASP, 4 runs (103 atoms): 422 to 688 s each on 16 vCPUs (AMD EPYC, Intel Xeon)."]}